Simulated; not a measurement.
{"step": "AlH(CH3)2* → AlH(CH3)* + CH3*", "covered_by": "Al*, 24 in the cell, or 17.5 a nm²", "face": "γ-TiAl(110)", "about": "Part of a network of reactions for the thermal atomic layer deposition of TiAl on itself. The slab was cut from the crystal at rev-vdW-DF2's lattice (a = 2.808, c = 4.064 Å), and is 8.4 Å thick, with its lowest 57% of atoms held and Al outermost. Its indices are those of the usual four-atom cell, whose a is √2 times that one. In rev-vdW-DF2 it had the lowest surface energy, by only 1 to 3%, of 8 endings of 5 low-index faces that aren't polar, each in its smallest cell, at chemical potentials midway between those of the film's equilibria with its two neighbouring solids. In rev-vdW-DF2's tests of this slab with Cl, CO and an adatom, a finer k-mesh than the energies' moved an energy of adsorption by up to 0.02 eV (1.3%), a wider cell (where the site was the same) by 0.02 eV (1.4%), and more held layers by 0.09 eV (6.0%), where the percentages are of those energies' mean size. The film is taken to be this form of the crystal, though it may grow in another, or be amorphous. The clean slab has no moment in rev-vdW-DF2, but r²SCAN+rVV10 has a magnetic state that is 5 meV an atom lower, which isn't used.", "method": "Plane-wave PAW DFT in our DFT code. rev-vdW-DF2 made the structures and vibrations, from starts that learned potentials proposed, and r²SCAN+rVV10, optB88-vdW and RPBE are single points on those structures. optB88-vdW is close kin to rev-vdW-DF2, so their agreement shows little. RPBE has no dispersion, so it binds large fragments too weakly, to the slab and to each other. A star marks what is adsorbed. Energies are electronic, with no zero-point energy unless they say so. PET-MAD ran with D3 dispersion. The slab is Al48Ti36, with its lowest 48 atoms held, in a cell of 1.37 nm² by 27.5 Å, with a dipole correction. Its k-mesh is 2×2 shifted for structures and 3×3 for energies, which are extrapolated from a Gaussian smearing of 0.2 eV. Each energy had a search for lower electronic states. rev-vdW-DF2's also tested for a magnet, and the other methods have spin only where it found one. In a bond or a structure the slab's atoms are marked (s) and the layer's (l), and z is from the slab's highest atom under the layer alone. Atoms count as bonded within 1.22 times the sum of their covalent radii plus 0.1 Å, and hollows of different stacking aren't told apart. Wavenumbers are with the slab held still, so by the reduced mass the stretch of a bond to one of its atoms is too low, by up to about half where that atom is much the lighter. The layer is held still too, so the stretch of a heavy atom's bond to one of its light atoms can be several times too low. The layer serves as the surface. Its atoms stay near their places in the lowest arrangement found in which all touch the slab, and none of the slab's moves by over about 1.8 Å. Each energy is taken against that layer alone. Whatever the equation names is added to the whole layer. Whether such a layer would form, or last at a process's temperature, isn't tested here. Each reactant and product is at its lowest found, in a cell of its own with the whole layer.", "the_layer_alone_in_rev-vdW-DF2": {"copies_by_their_bonds": {"Al to 4 Al and 1 Ti": 12, "Al to 1 Al": 12}, "contacts_of_bonding_length_between_copies": {"Al–Al": 72}}, "search": "The learned potential PET-MAD began 18 scans and 40 guesses with the bonds half made, and refined the lowest. DFT tried 3 of its lowest paths, and a lower one may exist. Moves between sites are taken to be faster than the step.", "known_errors": ["Against 15 barriers of small molecules on Ru, Rh, Ir and NiAl, derived from measurements (three are those of functionals that match molecular beams, one of them RPBE), the mean absolute error was 0.41 eV (46% of the mean size) in rev-vdW-DF2, 0.50 (55%) in r²SCAN+rVV10, 0.35 (39%) in optB88-vdW and 0.16 (18%) in RPBE. On average rev-vdW-DF2 put the 7 from the gas 0.56 eV (77%) too low, the 5 splittings on the surface 0.29 eV (31%) too low and the 3 recombinations 0.28 eV (22%) too high. In rev-vdW-DF2, 29 differences between them of over 0.2 eV (0.87 on average) were 58% off, and 86% had the right sign. So rev-vdW-DF2 missed our pass mark (0.2 eV and 25%, with differences under 50% off and 85% right in sign). RPBE met it. Trends between faces are barely tested. No measured case had a halogen, a precursor or a large ligand, or was on Mo or a silicide.", "In all 26 whole reactions that were checked against tabulated enthalpies (of metal halides, carbonyls and RuO₄), all four methods put the way from the gaseous precursor to the film too far uphill, by a mean 1.6 to 1.9 eV a molecule (47% to 57% of the mean size). Their spread doesn't show this error, and how it's shared among the steps is unknown.", "That check is of clean faces. Among spectators only two values were checked, water's binding among O on Ru and CO's barrier to burning among O on Rh (with 0.44 of a layer, against the measured 0.5), and the mean absolute error was 0.18 eV (20% of the mean size) in rev-vdW-DF2, 0.33 (37%) in r²SCAN+rVV10, 0.18 (21%) in optB88-vdW and 0.27 (30%) in RPBE. These are too few for a pass.", "A lower arrangement may exist. A fragment that is no step's reactant has seldom had such a start.", "Of 161 random states and tops on covered faces, a search twice as long from another seed found one lower by over 0.1 eV for 29 (18%), by 1.12 eV at most, and only a higher one for 25. It found one for 1 of the 2 that had none.", "In 14 random cases with no spin in the narrower cells, VASP's r²SCAN+rVV10 gave the saddles' heights over their two ends within 0.008 eV of this program's on average (1.0% of their mean size), and 0.04 eV at worst."], "outcome": "On the lowest proposed path DFT found no saddle, and its start relaxed straight to the products. The top is no stationary point: DFT relaxed it with its reacting coordinates held where PET-MAD's path was highest, and with springs on any other bond within the adsorbate that was about to part.", "top_above_the_reactants_eV": {"covered": {"rev-vdW-DF2": 0.41, "r²SCAN+rVV10": 0.32, "optB88-vdW": 0.52, "RPBE": 0.53, "range": "0.21 eV, 47% of their mean size (0.20 eV without RPBE)"}}, "top_above_the_free_molecule_eV": {"covered": {"rev-vdW-DF2": -0.99, "r²SCAN+rVV10": -1.21, "optB88-vdW": -0.93, "RPBE": -0.33, "range": "0.88 eV, 102% of their mean size (0.28 eV without RPBE)", "signs": "agree"}}, "top_above_the_products_eV": {"covered": {"rev-vdW-DF2": 0.32, "r²SCAN+rVV10": 0.29, "optB88-vdW": 0.35, "RPBE": 0.47, "range": "0.18 eV, 50% of their mean size (0.06 eV without RPBE)"}}, "reaction_energy_eV": {"covered": {"rev-vdW-DF2": 0.09, "r²SCAN+rVV10": 0.03, "optB88-vdW": 0.17, "RPBE": 0.05, "range": "0.14 eV, of values near zero (0.14 eV without RPBE)", "signs": "too near zero to tell"}, "clean": {"rev-vdW-DF2": 0.09, "r²SCAN+rVV10": 0.14, "optB88-vdW": 0.01, "RPBE": -0.15}}, "rates": {"about": "By transition-state theory, at kT/h over the highest in free energy of the top and the two sides, with no tunnelling, diffusion or count of equivalent paths. Where two fragments meet, a constant is per site, and is to be multiplied by both coverages. The adsorbate's atoms vibrate harmonically on a rigid slab, with imaginary modes and those under 50 cm⁻¹ raised to that, which understates the entropy of what is loosely bound. They leave out the layer's own vibrations and the entropy of its arrangements.", "°C": [200, 300, 400], "forward": {"rev-vdW-DF2_zero_point_change_to_the_top_eV": -0.02, "rev-vdW-DF2_prefactor_over_the_top_at_300_°C_per_s": "1.2e+12", "log10_rate_constant_per_s": {"rev-vdW-DF2": [8.0, 8.7, 9.2], "r²SCAN+rVV10": [8.9, 9.5, 9.9], "optB88-vdW": [6.8, 7.8, 8.4], "RPBE": [6.7, 7.7, 8.4], "range": [2.2, 1.8, 1.5], "range_without_RPBE": [2.1, 1.7, 1.5]}}, "backward": {"rev-vdW-DF2_zero_point_change_to_the_top_eV": 0.01, "rev-vdW-DF2_prefactor_over_the_top_at_300_°C_per_s": "4.3e+11", "log10_rate_constant_per_s": {"rev-vdW-DF2": [8.1, 8.7, 9.2], "r²SCAN+rVV10": [8.5, 9.1, 9.4], "optB88-vdW": [7.9, 8.5, 9.0], "RPBE": [6.6, 7.4, 8.0], "range": [1.9, 1.7, 1.4], "range_without_RPBE": [0.6, 0.6, 0.4]}}, "from_the_gas": {"about": "Of an ideal gas that is trapped at every collision, and then either leaves or takes this step, on 15 sites a nm².", "collisions_per_site_and_s_at_10_Pa": [11000.0, 9600.0, 8900.0], "log10_chance_per_collision": {"rev-vdW-DF2": [0.0, 0.0, 0.0], "r²SCAN+rVV10": [0.0, 0.0, 0.0], "optB88-vdW": [0.0, 0.0, 0.0], "RPBE": [-2.1, -2.5, -2.8], "range": [2.1, 2.5, 2.8], "range_without_RPBE": [0.0, 0.0, 0.0]}}}, "in_rev-vdW-DF2": {"apart": {"AlH(CH3)2*": "Al to 2 Al; H to 1 Al", "AlH(CH3)*": "Al to 5 Al; H to 1 Al", "CH3*": "C to 1 Al"}, "along_the_path": {"top": {"eV_against_the_top_on_the_structures_mesh": 0.0, "parting_Al1–C6_Å": 2.37, "bonded": "Al to 5 Al; C to 1 Al; H to 1 Al"}, "after": {"eV_against_the_top_on_the_structures_mesh": -0.26, "parting_Al1–C6_Å": 3.47, "bonded": "Al to 4 Al; C to 1 Al; H to 1 Al"}}, "at_the_top": {"bonds_to_the_slab_Å": {"Al1–Al(l)": [2.73, 2.77, 2.92, 2.94, 3.09], "C6–Al(l)": [2.08], "H10–Al(l)": [1.75]}, "own_bonds_Å": {"Al1–C2": 1.98, "Al1–C6": 2.37, "Al1–H10": 1.77}, "bader_charge_e": -0.82, "bader_charges_e": {"Al1": 1.53, "C2": -0.69, "C6": -0.87}, "work_function_eV": {"the_layer_alone": 4.44, "with_it": 4.25}, "wavenumbers_cm-1": "53i 35 77 97 104 132 170 186 222 400 514 574 598 639 646 653 1055 1167 1199 1324 1374 1383 1391 1406 2880 2926 2928 3000 3007 3015", "structure_Å": "Al1 0.00 0.00 4.38; C2 0.45 0.95 6.06; H3 -0.30 0.78 6.85; H4 0.52 2.03 5.89; H5 1.43 0.60 6.44; C6 -1.69 -1.54 5.02; H7 -1.61 -0.71 5.74; H8 -2.78 -1.76 5.04; H9 -1.17 -2.42 5.43; H10 1.09 -1.39 4.41; Al(l) -1.74 -1.59 2.94; Al(l) 2.12 -1.45 3.00; Al(l) 2.29 1.42 2.87; Al(l) -1.72 1.49 2.86; Al(l) 0.25 -0.02 1.46"}}, "notes": ["The clean face's top is no saddle."], "doubts": ["Some of these results are doubtful; see the notes after them."], "notes_on_the_results": {"doubts": ["In rev-vdW-DF2 2 of 4 starts of AlH(CH3)2* didn't stay as they were. The lowest of those became AlH(CH3)* + CH3*, 0.15 eV above the given state, which may be short-lived."]}, "run_times": ["a search for a fragment's layers with the learned potential PET-MAD (114 atoms): 3,559 s on 16 vCPUs (AMD EPYC).", "anneals by molecular dynamics, and relaxations with a learned potential, and not DFT (108 atoms): 106 s on one shared H100.", "relaxations with a learned potential, and not DFT (108 atoms): 1 s on one shared H100.", "rev-vdW-DF2 relaxation of a slab in our DFT code, 2 runs (108 atoms): 40 to 109 s each on 16 vCPUs (AMD EPYC, Intel Xeon).", "rev-vdW-DF2 single point on a slab in our DFT code, with a search for lower electronic states, 4 runs (108 to 118 atoms): 56 to 735 s each on 16 vCPUs (Intel Xeon).", "a search for a fragment's poses with the learned potential PET-MAD (118 atoms): 1,473 s on 16 vCPUs (Intel Xeon).", "a search for a step's saddles with the learned potential PET-MAD (118 atoms): 865 s on 16 vCPUs (AMD EPYC).", "rev-vdW-DF2 search for a saddle and its ends in our DFT code, with the learned potential PET-MAD choosing the steps (118 atoms): 2,295 s on 16 vCPUs (Intel Xeon).", "r²SCAN+rVV10 single point on a slab in our DFT code, with a search for lower electronic states, 2 runs (108 to 118 atoms): 217 to 429 s each on 16 vCPUs (AMD EPYC, Intel Xeon).", "optB88-vdW single point on a slab in our DFT code, with a search for lower electronic states, 2 runs (108 to 118 atoms): 52 to 83 s each on 16 vCPUs (AMD EPYC).", "RPBE single point on a slab in our DFT code, with a search for lower electronic states, 2 runs (108 to 118 atoms): 56 to 77 s each on 16 vCPUs (AMD EPYC, Intel Xeon).", "rev-vdW-DF2 force constants of an adsorbate by finite differences in our DFT code, 2 runs (118 atoms): 1,057 to 1,132 s each on 16 vCPUs (Intel Xeon)."]}